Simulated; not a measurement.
{"formula": "Ca4In3Ge", "space_group": "P4/mmm", "property": "Bader charges", "method": {"name": "r²SCAN, with Bader's analysis of the density", "program": "our DFT code", "known_error": "In our tests on over 100 crystals, our DFT code's and VASP's mean charges of an element differed by 0.01 e in the median, and by about 0.3 e at most, in perchlorates, where our DFT code's match a calculation with all the electrons."}, "notes": ["Sites are numbered by element in the order of the structure's list, and are given only where an element's atoms differ by 0.05 e or more.", "A Bader charge is not an oxidation state: in a salt it's usually smaller, and in an alloy it also counts how the atoms share the space.", "Our own script averages the atoms' charges, and gives any maximum of the density on a bond between two like atoms of a non-metal or metalloid to those atoms.", "Electrons between the atoms, as in an electride, count as an atom's unless the density has a maximum there."], "values": {"mean_charges_e": {"Ca": 1.31, "In": -1.24, "Ge": -1.54}, "charges_of_unlike_sites_e": {"In1": -1.32, "In2": -1.2}, "mean_basin_volumes_Å3": {"Ca": 15.2, "In": 39.9, "Ge": 36.2}}, "structure": {"cell": {"a": 3.759, "c": 15.362}, "sites": [["Ca", "2g", 0, 0, 0.1277], ["Ca", "2g", 0, 0, 0.3884], ["In", "1c", 0.5, 0.5, 0], ["In", "2h", 0.5, 0.5, 0.2552], ["Ge", "1d", 0.5, 0.5, 0.5]], "relaxed_in": "r²SCAN", "starting_structure": "a calculated one from the Alexandria database"}, "ground_state": {"method": "r²SCAN", "program": "our DFT code", "energy_above_hull_meV_per_atom": 74, "magnetic_order": "none"}, "run_times": {"this_property": ["Our DFT code, r²SCAN single point with Bader charges (8 atoms, 392 k-points): 23 s on 4 vCPUs (Intel Xeon)."]}}